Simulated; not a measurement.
{"formula": "BaSiO3", "space_group": "P2_12_12_1", "property": "relaxed structure and formation energy", "method": {"name": "r²SCAN", "program": "dft", "known_error": "On oxides and halides in our tests, it missed measured formation enthalpies by 0.07 eV per atom and volumes by 1% on average. Its competing phases and elements may have used one too. Put on one zero, their energies agreed within 0.13 meV per atom in nine of ten, but about one magnetic run in fifty ended in another state."}, "notes": ["A learned potential took the relaxation's first steps, and DFT finished it. No distortion of lower symmetry was looked for, except any that an order of spins or orbitals brings, so the crystal may be unstable against one.", "The hull is built from a list of measured and predicted phases of these elements, in the same method. Most of those were relaxed by a learned potential and then loosely by DFT, which in a few left the potential's cell as it was.", "A label such as O1 counts that element's sites, in the structure's order.", "The formation energy is relative to bcc Ba, diamond Si and O₂ molecules.", "A real form can lie above another if it is made at high pressure or temperature. DFT can also misrank two forms, as r²SCAN puts rutile above anatase, and hcp Co above bcc.", "The gap in r²SCAN is typically 20 to 30% too narrow, by our tests."], "values": {"formation_energy_eV_per_atom": -3.228, "energy_above_hull_meV_per_atom": 15, "cohesive_energy_eV_per_atom": 6.27, "band_gap_eV": 5.36, "gap_is_direct": false, "least_direct_gap_eV": 5.48, "density_g_per_cm3": 4.41, "volume_Å3_per_atom": 16.08, "magnetic_order": "none", "dimensions_of_bonding": 3, "is_polar": false, "nearest_neighbours_Å": {"Si–O": 1.6, "Ba–O": 2.63}, "neighbours": {"Ba": "8 O at 2.63 to 3.27 Å [1 more O at 3.58 Å]", "Si": "4 O (2 at 1.60 and 2 at 1.67 Å) [SiO₄ tetrahedron, angles 100 to 118°]", "O1": "2 Si at 1.67 Å (128° apart) and 2 Ba at 2.93 and 3.27 Å", "O2": "1 Si at 1.60 Å and 3 Ba (1 at 2.67, 1 at 2.76 and 1 at 3.04 Å)", "O3": "1 Si at 1.60 Å and 3 Ba (1 at 2.63, 1 at 2.81 and 1 at 2.92 Å)"}, "shortest_distances_of_other_pairs_Å": {"Si–Si": 2.99, "Ba–Si": 3.47}, "lowest_mixture_of_other_formulas": [{"formula": "Ba2Si3O8", "space_group": "P2_1/c", "share_of_atoms": 0.65, "formation_energy_eV_per_atom": -3.201, "structure_is_from": "the Materials Project"}, {"formula": "Ba2SiO4", "space_group": "Pnma", "share_of_atoms": 0.35, "formation_energy_eV_per_atom": -3.263, "structure_is_from": "the Materials Project"}], "energy_above_that_mixture_meV_per_atom": -5}, "measured": ["The measured enthalpy of formation is −3.365 eV per atom, taken here to be of the form with space group P2_12_12_1 (quoted from Dean, Lange's Handbook of Chemistry, 1979).", "The measured melting point is 1877 K (quoted by Eskola, American Journal of Science, 1922).", "A measured enthalpy of formation is usually for about 298 K, and from the elements in their standard states. It includes zero-point motion and the heat that the compound and its elements take up from 0 K, which a calculated formation energy leaves out.", "Measured: density 4.4 g/cm³.", "Measured: density 4.399 g/cm³ (orthorhombic, 298 K).", "Measured: density 4.4 g/cm³ (given as specific gravity).", "Measured: formation enthalpy -1623.6 kJ/mol (298 K).", "Measured: formation enthalpy -388.7 kcal/mol (298 K).", "Measured: formation enthalpy -3.3753 eV/atom (298 K)."], "structure": {"cell": {"a": 4.589, "b": 5.618, "c": 12.475}, "sites": [["Ba", "4a", 0.229, 0.1867, 0.1426], ["Si", "4a", 0.1759, 0.8004, 0.9266], ["O", "4a", 0.1771, 0.2794, 0.5434], ["O", "4a", 0.2408, 0.0762, 0.904], ["O", "4a", 0.2436, 0.6141, 0.8329]], "relaxed_in": "r²SCAN", "before_relaxation": {"source": "a calculated one from the Materials Project", "space_group": "P2_12_12_1", "cell": {"a": 4.638, "b": 5.692, "c": 12.708}, "sites": [["Ba", "4a", 0.2294, 0.1844, 0.1421], ["Si", "4a", 0.1811, 0.8035, 0.927], ["O", "4a", 0.1708, 0.2768, 0.5426], ["O", "4a", 0.2402, 0.0802, 0.9064], ["O", "4a", 0.2495, 0.6216, 0.8325]]}}, "notes_on_the_results": {"notes": ["Through its 8 O, Ba shares edges with 4 Ba and 3 Si, and corners with 6 Ba and 4 Si. Through its 4 O, Si shares edges with 3 Ba, and corners with 4 Ba and 2 Si (Si–O–Si 128°).", "The crystal lies 15 meV per atom above another structure of this formula, one from the Materials Project in space group C2/c. That structure has a formation energy of −3.243 eV per atom and 17.1 Å³ per atom, and is listed with 30 atoms in its primitive cell. On its own mesh of k-points, that structure's gap is 5.2 eV in r²SCAN.", "The relaxed crystal is itself among the listed phases, one from the Materials Project, and the Materials Project or the COD lists a sample in its space group.", "No moments survive from a start with parallel spins.", "The band gap is indirect, from a point near k = (0.4, 0, 0.11) to Γ. The least direct gap lies at Γ. Here k is in the reciprocal axes of the conventional cell."]}, "run_times": {"relaxation_and_ground_state": ["r²SCAN single point, 2 runs (20 atoms): 29 s (32 k-points, spin-polarised) and 34 s (120 k-points) on 4 vCPUs (Intel Xeon 6975P-C).", "r²SCAN relaxation (20 atoms, 32 k-points, 6 steps): 26 s on 4 vCPUs (Intel Xeon 6975P-C).", "r²SCAN single point with band energies, 2 runs (20 atoms, 32 k-points): 12 s (bands at 10 k-points) and 47 s (bands at 73 k-points) on 4 vCPUs.", "Together these used 9.9 vCPU-minutes."]}}